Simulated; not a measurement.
{"formula": "K2AgCeBr6", "space_group": "P2_1/c", "property": "electric field gradients and quadrupole couplings", "method": {"name": "r²SCAN+U (U = 1 eV on Ce)", "program": "dft", "known_error": "In our tests on 74 crystals, none a known magnet or with a U, 83 quadrupole couplings lay typically 10% from the measured ones, but small ones can be far off, and in four salts with nearly degenerate d orbitals Fe's Mössbauer splittings were mostly 1.6 to 3 times too large."}, "notes": ["The gradients are for atoms at rest. Vzz is the tensor's principal value of largest size. A coupling is the size of eQVzz/h, for the isotope's tabulated quadrupole moment Q (Stone, IAEA, INDC(NDS)-0833, 2021). A site's number counts its element's sites in the structure's order.", "Spin–orbit coupling is left out, which can move the gradients at and beside Ce. In our tests it moved some heavy elements' by next to nothing, and Bi's in Bi₂Se₃ by over half.", "The gradients are those of the magnetic state, whose order, uneven filling of the orbitals or slight distortion can give a site a gradient or an asymmetry that the structure's symmetry forbids. Where it makes a site's atoms differ, the largest is given. An NQR line leaves out the hyperfine field of that order, which would split it.", "The remaining notes are on the crystal's structure and ground state.", "In our tests on UO₂, CeO₂ and CeF₃, the gap in r²SCAN+U was about 1 to 3 eV too narrow (against the measured gaps in Chen and Kaltsoyannis, J. Phys. Chem. C 126, 11426, 2022; Lukens et al., Chemical Science, 2023; and Itoh et al., Journal of Luminescence, 2009).", "r²SCAN+U can choose the wrong magnetic order, or give one to a crystal that really has none."], "caution": "Some of these results are doubtful; see the notes after them.", "values": {"sites": {"K": {"Vzz_1e21_V_per_m2": -0.66, "asymmetry": 0.52, "isotope": "39K", "quadrupole_coupling_size_MHz": 0.965, "highest_NQR_line_MHz": 0.504}, "Ag": {"Vzz_1e21_V_per_m2": 1.22, "asymmetry": 0.96}, "Ce": {"Vzz_1e21_V_per_m2": null}, "Br1": {"Vzz_1e21_V_per_m2": 9.74, "asymmetry": 0.11, "Vzz_axis": "at 13° to its shortest bond (to Ag)", "isotope": "79Br", "quadrupole_coupling_size_MHz": 72.7, "highest_NQR_line_MHz": 36.4}, "Br2": {"Vzz_1e21_V_per_m2": 10.5, "asymmetry": 0.1, "Vzz_axis": "at 20° to its shortest bond (to Ag)", "isotope": "79Br", "quadrupole_coupling_size_MHz": 78.5, "highest_NQR_line_MHz": 39.3}, "Br3": {"Vzz_1e21_V_per_m2": 10.8, "asymmetry": 0.39, "Vzz_axis": "at 12° to its shortest bond (to Ag)", "isotope": "79Br", "quadrupole_coupling_size_MHz": 80.5, "highest_NQR_line_MHz": 41.3}}}, "structure": {"cell": {"a": 7.574, "b": 8.102, "c": 13.165, "beta": 123.68}, "sites": [["K", "4e", 0.2137, 0.0857, 0.7459], ["Ag", "2a", 0, 0, 0], ["Ce", "2d", 0.5, 0, 0.5], ["Br", "4e", 0.1313, 0.1933, 0.4443], ["Br", "4e", 0.2569, 0.6949, 0.4444], ["Br", "4e", 0.3593, 0.0297, 0.2452]], "relaxed_in": "r²SCAN+U (U = 1 eV on Ce)", "starting_structure": "a calculated one from the Alexandria database"}, "ground_state": {"method": "r²SCAN+U", "program": "dft", "energy_above_hull_meV_per_atom": 26, "magnetic_order": "ferromagnetic", "kind_of_order_is_decided_in_this_method": false}, "notes_on_the_results": {"notes": ["In 10²¹ V/m², Vzz comes out as −1.1 (asymmetry 0.69) at Ce. That isn't given as a value, since the f shell may be partly filled, and this calculation can't be relied on for which of its orbitals are filled.", "By Löwdin's projections, Br1's p orbital along the axis of Vzz holds 1.78 electrons, and the two across it 1.89 each on average; Br2's p orbital along the axis of Vzz holds 1.77 electrons, and the two across it 1.89 each on average; Br3's p orbital along the axis of Vzz holds 1.77 electrons, and the two across it 1.89 each on average. These counts move charge from anions to cations, so they compare only between sites with like neighbours, and to about 0.03 electron. In our tests an imbalance of under 0.2 electron followed the gradient poorly.", "Where the asymmetry is near 1, Vzz's sign and axis say little.", "The remaining notes are on the crystal's structure and ground state.", "The magnetic order is undecided, since the lowest states are too close to rank with confidence. The spins lie 7.6 Å or more apart and hardly couple, so they would be paramagnetic at all but the lowest temperatures.", "The electrons with a U may settle in several states, and this is the lowest that a search found in this cell."]}, "run_times": {"this_property": ["r²SCAN+U single point with electric field gradients (20 atoms, 60 k-points, spin-polarised): 39 s on 16 vCPUs (AMD EPYC).", "r²SCAN+U single point (20 atoms, 60 k-points, spin-polarised): 1.9 min on 16 vCPUs (Intel Xeon).", "Together these used 41 vCPU-minutes."]}}